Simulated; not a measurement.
{"formula": "Nb8O3(PO4)(P2O7)7", "space_group": "P1", "property": "band gap and magnetic moments under pressure", "method": {"name": "r²SCAN, from cells of slightly less and more volume with the shape and atoms relaxed, at 0 K", "program": "dft", "known_error": "In our tests of r²SCAN on nine mostly stiff crystals without moments, the gap's dE/d ln V was on average 1.0 eV from the measured one and its dE/dP 7 meV per GPa, though a soft crystal's error per GPa can be many times that, and those tests say nothing of a magnet's slopes."}, "notes": ["The remaining notes are on the crystal's structure and ground state.", "r²SCAN can choose the wrong magnetic order, or give one to a crystal that really has none."], "caution": "Some of these results are doubtful; see the notes after them.", "structure": {"cell": {"a": 11.319, "b": 11.4, "c": 11.521, "alpha": 61.25, "beta": 60.8, "gamma": 60.7}, "sites": [["Nb", "1a", 0, 0, 0], ["Nb", "1a", 0.0012, 0.0059, 0.4982], ["Nb", "1a", 0.0019, 0.4971, 0.4991], ["Nb", "1a", 0.0141, 0.5006, 0.002], ["Nb", "1a", 0.4806, 0.0195, 0.0043], ["Nb", "1a", 0.4927, 0.4851, 0.9999], ["Nb", "1a", 0.4963, 0.0015, 0.5002], ["Nb", "1a", 0.4977, 0.4996, 0.5035], ["P", "1a", 0.0683, 0.8157, 0.8059], ["P", "1a", 0.1912, 0.6936, 0.1906], ["P", "1a", 0.2078, 0.3766, 0.7129], ["P", "1a", 0.2161, 0.2069, 0.3772], ["P", "1a", 0.2991, 0.8035, 0.294], ["P", "1a", 0.3166, 0.0535, 0.8149], ["P", "1a", 0.3895, 0.704, 0.7127], ["P", "1a", 0.6071, 0.2972, 0.2896], ["P", "1a", 0.6825, 0.6905, 0.9395], ["P", "1a", 0.6829, 0.9431, 0.1858], ["P", "1a", 0.6981, 0.1972, 0.7114], ["P", "1a", 0.7886, 0.6201, 0.2916], ["P", "1a", 0.7921, 0.7953, 0.6141], ["P", "1a", 0.8105, 0.3068, 0.8109], ["P", "1a", 0.9298, 0.1909, 0.1902], ["O", "1a", 0.0123, 0.0766, 0.1217], ["O", "1a", 0.0762, 0.806, 0.1228], ["O", "1a", 0.0845, 0.8786, 0.6502], ["O", "1a", 0.1116, 0.3402, 0.4256], ["O", "1a", 0.1169, 0.1171, 0.4342], ["O", "1a", 0.1213, 0.4545, 0.8184], ["O", "1a", 0.1296, 0.4033, 0.6238], ["O", "1a", 0.1317, 0.6142, 0.3426], ["O", "1a", 0.1522, 0.4872, 0.0333], ["O", "1a", 0.1525, 0.8817, 0.383], ["O", "1a", 0.2017, 0.997, 0.8543], ["O", "1a", 0.2266, 0.7471, 0.8112], ["O", "1a", 0.2431, 0.2143, 0.8063], ["O", "1a", 0.2683, 0.781, 0.1868], ["O", "1a", 0.2974, 0.5984, 0.1021], ["O", "1a", 0.2999, 0.2321, 0.2293], ["O", "1a", 0.314, 0.1202, 0.4731], ["O", "1a", 0.3446, 0.1756, 0.0039], ["O", "1a", 0.3516, 0.4036, 0.6217], ["O", "1a", 0.3686, 0.6613, 0.3848], ["O", "1a", 0.3907, 0.8973, 0.2028], ["O", "1a", 0.3954, 0.9722, 0.9189], ["O", "1a", 0.4065, 0.6169, 0.637], ["O", "1a", 0.4207, 0.8422, 0.6069], ["O", "1a", 0.4254, 0.0501, 0.6691], ["O", "1a", 0.4574, 0.3737, 0.9732], ["O", "1a", 0.4752, 0.6354, 0.8089], ["O", "1a", 0.5217, 0.3704, 0.1924], ["O", "1a", 0.5627, 0.6341, 0.9973], ["O", "1a", 0.5762, 0.9484, 0.332], ["O", "1a", 0.5779, 0.1573, 0.3922], ["O", "1a", 0.5885, 0.3819, 0.3687], ["O", "1a", 0.6054, 0.0213, 0.0813], ["O", "1a", 0.61, 0.1001, 0.8038], ["O", "1a", 0.6259, 0.3397, 0.623], ["O", "1a", 0.644, 0.5955, 0.3865], ["O", "1a", 0.6437, 0.811, 0.9863], ["O", "1a", 0.6839, 0.8765, 0.5352], ["O", "1a", 0.702, 0.7672, 0.7701], ["O", "1a", 0.7065, 0.4016, 0.9008], ["O", "1a", 0.7337, 0.218, 0.8162], ["O", "1a", 0.7542, 0.7821, 0.1958], ["O", "1a", 0.7698, 0.2564, 0.1899], ["O", "1a", 0.7986, 0.9998, 0.144], ["O", "1a", 0.8228, 0.5746, 0.951], ["O", "1a", 0.8432, 0.1222, 0.6178], ["O", "1a", 0.8659, 0.3884, 0.6588], ["O", "1a", 0.8678, 0.5411, 0.1878], ["O", "1a", 0.8707, 0.5948, 0.3768], ["O", "1a", 0.8796, 0.8863, 0.5718], ["O", "1a", 0.8903, 0.6568, 0.5815], ["O", "1a", 0.9184, 0.131, 0.3446], ["O", "1a", 0.9276, 0.1952, 0.8761], ["O", "1a", 0.9848, 0.9274, 0.8779], ["O", "1a", 0.9956, 0.306, 0.1094], ["O", "1a", 0.9971, 0.7058, 0.8777]], "relaxed_in": "r²SCAN", "starting_structure": "a calculated one from the Materials Project"}, "values": {"gap_slope_with_pressure_meV_per_GPa": -51.8, "gap_slope_with_log_volume_eV": 2.41, "least_direct_gap_slope_with_log_volume_eV": null, "log_moment_slope_with_log_volume": null, "hydrostatic_bulk_modulus_GPa": 46.5}, "ground_state": {"method": "r²SCAN", "program": "dft", "energy_above_hull_meV_per_atom": 26, "band_gap_eV": 0.21, "magnetic_order": "ferromagnetic"}, "notes_on_the_results": {"notes": ["With 1% less and more volume (steps of 0.01 in ln V), and the shape and atoms relaxed, in the same magnetic order, the pressure changes by +0.47 and −0.46 GPa, which is a bulk modulus of 46.5 GPa. Each 1% of volume changes a by 0.42%, b by 0.37% and c by 0.35%, and the angles too.", "The r²SCAN gap changes by −24 meV when squeezed and by +24 meV when stretched, so dE/d ln V is 2.41 eV and dE/dP is −51.8 meV per GPa.", "The least direct gap changes by −23 meV when squeezed and by +15 meV when stretched. Those make no single slope. The squeezed side alone gives a dE/d ln V of 2.31 eV and the stretched side 1.46, and neither counts as a result.", "The moments are too weak for a slope, at 0.042 μB per atom. From the squeezed cell to the stretched one, the integral of the spin density's size is 0.042, 0.042 and 0.043 μB per atom.", "The remaining notes are on the crystal's structure and ground state.", "The crystal's relaxation began in space group R3 with 79 atoms in the primitive cell, and didn't keep that symmetry.", "Without a U, the gap in r²SCAN of a compound with moments on an open d shell can be several times too narrow."]}, "run_times": {"this_property": ["r²SCAN relaxation in a fixed cell, 11 runs (79 atoms, 48 k-points, spin-polarised): from 8.4 min (6 steps) to 45 min (9 steps) on 16 vCPUs, summing to 4.1 h.", "r²SCAN single point with band energies, 3 runs (79 atoms, 48 k-points, spin-polarised): from 14 min (bands at 120 k-points) to 14 min (bands at 119 k-points) on 16 vCPUs (Intel Xeon), summing to 42 min.", "Together these used 76 vCPU-hours."]}}